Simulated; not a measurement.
{"formula": "NaOs(PO4)2", "space_group": "C2/m", "property": "refractive index and optical absorption", "method": {"name": "r²SCAN by independent particles, moved to HSE06's gap, without excitons, local fields, phonons or spin–orbit coupling", "program": "dft", "known_error": "We have no test on magnets, and in our tests on 54 other crystals with direct gaps over 1.2 eV, it missed the refractive index measured below the gap by 3% on average."}, "notes": ["Spin–orbit coupling, which is left out, may change the gap and this spectrum.", "The onsets share the error of HSE06's gap. In our one test on a magnet of a 4d or 5d metal HSE06's gap was about 2 eV wider than the measured one, and in 44 magnetic insulators of 3d metals it missed by 0.7 eV on average.", "The remaining notes are on the crystal's structure and ground state.", "The magnetic orders were compared without spin–orbit coupling, which is strong on Os, and can change which is lowest.", "r²SCAN can choose the wrong magnetic order, or give one to a crystal that really has none."], "caution": "Some of these results are doubtful; see the notes after them.", "structure": {"cell": {"a": 8.021, "b": 5.215, "c": 7.297, "beta": 90.13}, "sites": [["Na", "2a", 0, 0, 0], ["Os", "2c", 0, 0, 0.5], ["P", "4i", 0.3544, 0, 0.2825], ["O", "4i", 0.2357, 0, 0.4515], ["O", "4i", 0.2757, 0, 0.1004], ["O", "8j", 0.0301, 0.2597, 0.6903]], "relaxed_in": "r²SCAN", "starting_structure": "a calculated one from the Alexandria database"}, "values": {"refractive_index_at_long_wavelengths": 1.97, "electronic_permittivity": 3.88, "refractive_index_at_589_nm": 2.15, "refractive_index_at_589_nm_by_polarisation": {"at 6° from c": 2.0, "at 12° from a": 2.08, "at 10° from b": 2.37}, "birefringence_at_long_wavelengths": 0.164, "birefringence_at_589_nm": 0.373, "abbe_number": null, "onset_of_direct_absorption_at_1_per_μm_eV": 2.35, "onset_above_band_gap_eV": 0.01, "onset_of_direct_absorption_at_10_per_μm_eV": 2.89, "direct_absorption_at_589_nm_per_μm": 0, "efficiency_of_an_ideal_solar_cell_0.5_μm_thick_by_direct_absorption_percent": 14.6}, "ground_state": {"method": "r²SCAN", "program": "dft", "energy_above_hull_meV_per_atom": 35, "magnetic_order": "antiferromagnetic"}, "notes_on_the_results": {"notes": ["Every transition is moved up by 1.27 eV, which makes the least direct gap 2.35 eV, as in HSE06. That is also its band gap, to within 0.02 eV.", "The transition across r²SCAN's least direct gap is weak: its Kane energy 2|p|²/m is 0.04 eV, as a mean over polarisations. No transition at that point up to 3.0 eV higher has a mean Kane energy of 1 eV.", "Some polarisation reaches 1 per μm at 2.35 eV, and at 2.76 eV all of them do, a spread of 0.41 eV. The first polarisation lies at 45° from b and the last at 21° from c, 88° apart.", "Up to 9 eV, the mean ε₂, smoothed by 0.1 eV, has 5 peaks, of which the lowest in energy and the most prominent are 4.4 at 3.0 eV, 3.3 at 3.8 eV, 1.8 at 5.5 eV and 1.7 at 6.2 eV.", "The mean index rises by 0.3691 from 656 to 486 nm, for an Abbe number of 3.1, which doesn't count, since the crystal absorbs at or near those wavelengths.", "Sunlight (AM1.5G) offers 8.3 mA/cm² above the band gap of 2.34 eV, of which a film 500 nm thick on a mirror, with no reflection at its front, absorbs 7.8. With only the radiative loss of a perfect absorber with that gap, a film's efficiency would be 14.6%. That is as uncertain as the absorption near the edge.", "The shift exceeds the gap that it corrects, so the strength of the absorption near the edge is uncertain. Where that absorption is strong, the index is uncertain too, even at long wavelengths. In a magnet one shift for all transitions is crude, and those within an ion's own shell, which colour many such crystals, are missing. Its magnetic order, with its orbitals, has less symmetry than the given structure, and so adds to any difference between polarisations. Domains, or warmth, would average that part out. If p, d or f levels of Os form a band edge, spin–orbit coupling mixes them, which can brighten a weak or forbidden transition, though not one that parity forbids, and can shrink the spread between polarisations.", "The remaining notes are on the crystal's structure and ground state.", "In its magnetic order, a distortion strains the crystal by up to 0.2% and shifts atoms by up to 0.03 Å, which is averaged out in the structure that is given.", "Without a U, the gap in r²SCAN of a compound with moments on an open d shell can be several times too narrow."]}, "run_times": {"this_property": ["HSE06 single point with band energies (24 atoms, 30 k-points, bands at 6 k-points, spin-polarised): 44 s on 16 vCPUs (Intel Xeon).", "r²SCAN single point with independent-particle optics (24 atoms, 144 k-points, 161 bands, k·p interpolation between the k-points, spin-polarised): 94 s on 16 vCPUs (Intel Xeon).", "r²SCAN single point with independent-particle optics (24 atoms, 144 k-points, 1 k-point for the optics, 41 empty bands, spin-polarised): 59 s on 16 vCPUs (Intel Xeon).", "Together these used 53 vCPU-minutes."]}}